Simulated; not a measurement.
{"formula": "CsK2Na3Br6", "space_group": "C2/m", "property": "Bader charges", "method": {"name": "r²SCAN+rVV10, with Bader's analysis of the density", "program": "our DFT code", "known_error": "In our tests on over 100 crystals, our DFT code's and VASP's mean charges of an element differed by 0.01 e in the median, and by about 0.3 e at most, in perchlorates, where our DFT code's match a calculation with all the electrons."}, "notes": ["A Bader charge is not an oxidation state: in a salt it's usually smaller, and in an alloy it also counts how the atoms share the space.", "Our own script averages the atoms' charges, and gives any maximum of the density on a bond between two like atoms of a non-metal or metalloid to those atoms.", "The remaining notes are on the crystal's structure and ground state.", "The gap of a halide in r²SCAN+rVV10 is typically 25 to 35% too narrow, by our tests."], "values": {"mean_charges_e": {"Cs": 0.8, "K": 0.84, "Na": 0.88, "Br": -0.85}, "mean_basin_volumes_Å3": {"Cs": 37.0, "K": 22.2, "Na": 10.1, "Br": 45.2}}, "structure": {"cell": {"a": 19.7, "b": 4.42, "c": 9.118, "beta": 104.96}, "sites": [["Cs", "2a", 0, 0, 0], ["K", "4i", 0.3326, 0, 0.6652], ["Na", "2c", 0, 0, 0.5], ["Na", "4i", 0.3333, 0, 0.1728], ["Br", "4i", 0.1619, 0, 0.5949], ["Br", "4i", 0.1794, 0, 0.0732], ["Br", "4i", 0.493, 0, 0.2853]], "relaxed_in": "r²SCAN+rVV10", "starting_structure": "a calculated one from the Alexandria database"}, "ground_state": {"method": "r²SCAN+rVV10", "program": "our DFT code", "energy_above_hull_meV_per_atom": 43, "magnetic_order": "none"}, "run_times": {"this_property": ["Our DFT code, r²SCAN+rVV10 single point with Bader charges (12 atoms, 108 k-points): 12 s on 16 vCPUs (Intel Xeon)."]}}